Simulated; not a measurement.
{"formula": "BaSrNi2P2", "space_group": "P-3m1", "property": "magnetic ground state among collinear orders", "method": {"name": "r²SCAN", "program": "dft", "known_error": "On metals of V to Ni other than oxides and halides in our tests, it told rightly whether a magnet has a net moment or is an antiferromagnet in 82 of 96, made strong magnets' net moments 14% too large on average, and gave moments to 13 of 22 that have no magnetic order. Its competing phases and elements may have used any of our builds. Put on one zero, their energies agreed within 0.13 meV per atom in nine of ten, but about one magnetic run in fifty ended in another state."}, "notes": ["The moments are spins alone, and a site's is that within a sphere whose radius is about 0.4 of its atom's shortest bond."], "caution": "Some of these results are doubtful; see the notes after them.", "structure": {"cell": {"a": 3.937, "c": 9.345}, "sites": [["Ba", "1a", 0, 0, 0], ["Sr", "1b", 0, 0, 0.5], ["Ni", "2d", "1/3", "2/3", 0.2588], ["P", "2d", "1/3", "2/3", 0.7382]], "relaxed_in": "r²SCAN", "starting_structure": "a calculated one from the Alexandria database"}, "values": {"magnetic_order": "ferromagnetic", "kind_of_order_is_decided_in_this_method": false, "net_moment_μB_per_formula_unit": 0.24, "magnetisation_T": 0.023, "site_moments_μB": {"Ni": 0.1}, "spin_polarisation_at_fermi_level_percent": -27, "list_of_orders": [{"order": "parallel spins", "energy_meV_per_magnetic_atom": -1.8}, {"order": "no moments", "energy_meV_per_magnetic_atom": 0}]}, "ground_state": {"method": "r²SCAN", "program": "dft", "energy_above_hull_meV_per_atom": 109}, "notes_on_the_results": {"notes": ["By their coarse meshes of k-points, the list's energies can be several meV off.", "The polarisation is averaged over about 0.1 eV, and is negative since it favours the minority spin.", "The magnetic order is undecided, since the lowest states are too close to rank with confidence. The values are for one of them. DFT often gives a metal weak moments that the real one lacks, so this one's may not be real.", "No state is clearly lower than this one, of those found from eight collinear starts. The list's distances and energies, per Ni, are from rougher runs with fewer k-points, on the structure relaxed from parallel spins. With the full k-points, and relaxed only where that promised a gain, the best other state lies 0.9 meV per Ni higher. One rougher run, whose opposed spins are slight within the atomic spheres, ended 0.4 meV per Ni above parallel spins, and isn't counted among the other states."]}}